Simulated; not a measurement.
{"property": "adsorption energy", "adsorbate": "N2O", "adsorbate_name": "nitrous oxide", "adsorbate_formula": "N2O", "surface": "bare rutile TiO₂(110)", "series": ["Adsorption of oxidants on bare rutile TiO₂(110), changing the oxidant", "Adsorption of N2O on rutile TiO₂(110), changing how the surface is ended"], "definition": "The energy of the slab with one adsorbate, less those of the relaxed clean slab and the free adsorbate, so that a negative one means binding. It has no zero-point, thermal or spin–orbit term.", "method": "Plane-wave PAW DFT, with a dipole correction and Gaussian smearing of 0.01 eV, extrapolated to none. r²SCAN+rVV10 relaxed the slabs at a cutoff of 570 eV with a shifted 2×2 mesh. rev-vdW-DF2, RPBE-D3, HSE06-D3 and ωB97M-V are self-consistent single points on those structures, at 510 eV (570 for ωB97M-V). D3 is the dftd3 library's, with zero damping for RPBE and Becke–Johnson damping for HSE06. The free adsorbate is in a box, at Γ. The DFT code's cutoffs are the middle of a smooth edge, and its single points have its search for lower electronic states. The slab's runs have no spin, and that with the adsorbate was tested for a magnetic state.", "slab": "The slab was cut from the bulk crystal, with 3 trilayers, of which the lowest is held. Its back has split water, which stands in for the crystal below. Its cell has 78 O, 12 H and 36 Ti, and one adsorbate on one side, which is 0.87 per nm².", "search": "The learned potential PET-MAD with D3 proposed poses from 80 starts and 24 further moves. DFT took a few steps in 10 trials, and went on to relax 4. The search was for the whole molecule, and didn't look for its reactions, whose products may lie much lower. Starts were put in contact, so a barrier may lie between the gas and a structure here.", "known_errors": "Against 25 measured energies of small molecules on bare MgO, TiO₂ and ZnO, r²SCAN+rVV10 passed our check. It missed them by 0.12 eV on average (20% of their mean), always binding too strongly, and changes between like cases by 0.08 eV (23%). The other methods' errors in the energies were 9% in rev-vdW-DF2, 17% in RPBE-D3, 24% in HSE06-D3 and 19% in ωB97M-V. In 76 adsorptions of molecules on silicon and, less often, its oxide and nitride, mostly weak ones, the mean differences from our values corrected to CCSD(T) were 8% (0.05 eV) for r²SCAN+rVV10, 10% for rev-vdW-DF2, 12% for ωB97M-V, 15% for RPBE-D3 and 17% for HSE06-D3. In 70 random cases, two searches that were at least as thorough as this one differed by over 0.05 eV in five (by up to 1.2 eV, or about 50%), and in a sixth only one of them found a minimum with the molecule whole. So a lower structure is missed in a few per cent or more. In 25 cases, 1.3 to 2 times the area moved the energy by 0.02 eV on average (1%), and 0.19 at most. In 27 cases on nine crystalline faces, a slab half as thick again moved it by 0.01 eV on average (1%) and 0.08 at most, but on rutile TiO₂(110) the thickness moved it by up to 0.3 eV (12%).", "notes": ["Binding on this face swings with the number of layers. On the bare slab, split water is bound about 0.1 eV (8%) more strongly than the mean for six and seven layers, and NH₃ within 2% of it. The slab's highest filled level lies in its lower half, about 0.3 eV inside the upper half's gap."], "adsorption_energy_eV": {"r²SCAN+rVV10": -0.52, "rev-vdW-DF2": -0.39, "RPBE-D3": -0.31, "HSE06-D3": -0.49, "ωB97M-V": -0.57}, "agreement": "The 5 functionals agree on the sign. They span 0.26 eV, or 50% of r²SCAN+rVV10's value.", "log10_of_the_desorption_rate_per_s": {"about": "Only an estimate, which takes the binding energy for the barrier. Its prefactor of 1e16 per second is assumed, and could be off by two or three powers of ten. Each 0.1 eV of error in the energy is about another, and r²SCAN+rVV10 mostly binds too strongly, so the true rate is probably higher, and may lie outside the range. A reaction may come first.", "150 °C": {"r²SCAN+rVV10": 10, "range_over_the_functionals": [9, 12]}, "300 °C": {"r²SCAN+rVV10": 11, "range_over_the_functionals": [11, 13]}}, "in_r²SCAN+rVV10": {"geometry": {"about": "A bond here is a distance within 0.4 Å of the sum of two covalent radii, or 0.3 Å with H.", "binding": "Its O is bonded to 1 Ti of the surface.", "bonds_to_the_surface": {"adsorbate O (which had bonds to 1 N) to surface Ti (which had bonds to 5 O)": {"ang": [2.43], "bond_index_ICOBI": [0.13]}}, "height_of_its_lowest_O_over_the_outermost_O_ang": 1.04, "its_most_changed_bonds_free_and_adsorbed_ang": {"N–O": [[1.179, 1.188]], "N–N": [[1.126, 1.12]]}, "largest_move_in_the_slab_but_for_H_ang": {"Ti": 0.04}, "shortest_distance_to_its_periodic_images_ang": 9.35}, "parts_of_the_energy_eV": {"straining_the_slab": 0.03, "straining_the_adsorbate": 0.0, "joining_the_two_in_those_shapes": -0.55}, "rVV10's_term_within_the_whole_eV": -0.2, "bader_charges_e": {"net_on_the_adsorbate's_atoms": 0.02, "at_its_closest_bonds_before_and_after": {"adsorbate O (which had bonds to 1 N)": [-0.36, -0.41], "surface Ti (which had bonds to 5 O)": [2.33, 2.34]}}, "dipole_of_the_free_adsorbate_debye": 0.12, "shift_of_the_vacuum_level_on_adsorption_eV": -0.29, "vibrations": {"about": "Harmonic and unscaled. The slab is fixed but for atoms bonded to the adsorbate (unless 6.5 or more times as heavy as their partner), so some modes are partly the slab's. The zero-point change is with all of it fixed. The adsorbed list has only modes with over 12% of their kinetic energy on the adsorbate. Modes against the surface are rough, and those under 100 cm⁻¹ aren't listed.", "free_per_cm": [2343, 1338, 617, 616], "adsorbed_per_cm": [2349, 1310, 615, 583, 180, 116, 108], "change_of_zero_point_energy_on_adsorption_eV": 0.03}, "other_relaxed_structures": [{"binding": "1 of its N is bonded to 1 Ti of the surface.", "closest_bonds": ["adsorbate N (which had bonds to 1 N) to surface Ti (which had bonds to 5 O), 2.42 Å"], "energy_from_the_same_zero_eV": -0.51}], "structure": {"about": "In Å, from the slab's nearest atom, with z along the outward normal.", "cell_ang": [[10.972, 0.0, 0.0], [3.312, 10.46, 0.0], [0.0, 0.0, 27.0]], "adsorbate": ["N 1.78 1.29 3.25", "N 0.93 0.67 2.86", "O 0.04 0.02 2.43"], "nearest_atoms_of_the_slab": ["Ti 0.00 0.00 0.00", "O 0.49 1.87 0.27", "O 1.93 -0.10 0.26", "O -1.92 0.11 0.26", "O -0.47 -1.86 0.25", "O 1.91 -2.59 1.40", "Ti 2.39 1.75 -0.05", "O -1.89 2.61 1.40", "O 4.30 -0.86 1.40", "O 0.48 4.36 1.40", "Ti -2.38 -1.74 -0.05"]}}, "orbital_levels_from_the_vacuum_eV": {"about": "A thin slab's edges differ from a thick crystal's, and may be those of either face. An empty level within 1.2 eV of the vacuum is left out.", "r²SCAN+rVV10": {"clean_slab_over_the_whole_zone": {"highest_filled": -7.53, "lowest_empty": -5.3}, "free_adsorbate": {"highest_filled": -8.64, "lowest_empty": -1.22}, "clean_slab_on_the_mesh": {"highest_filled": -7.59, "lowest_empty": -5.22}, "with_the_adsorbate_on_the_mesh": {"highest_filled": -7.3, "lowest_empty": -4.93, "shares_of_those_on_the_adsorbate": [0.0, 0.0]}}, "HSE06": {"clean_slab_over_the_whole_zone": {"highest_filled": -8.26, "lowest_empty": -4.88}, "free_adsorbate": {"highest_filled": -9.42}, "clean_slab_on_the_mesh": {"highest_filled": -8.33, "lowest_empty": -4.82}, "with_the_adsorbate_on_the_mesh": {"highest_filled": -8.03, "lowest_empty": -4.52, "shares_of_those_on_the_adsorbate": [0.0, 0.0]}}}, "runs_below": "They are those on the slab with its adsorbate, and any that ran out of memory. The references' had like inputs, and are left out with their warnings. The first steps were stopped after six on purpose, which the DFT code can call a failure.", "run_times": ["search for poses with the learned potential PET-MAD-S 1.6.0 and D3 (129 atoms): 1,358 s on 16 vCPUs (AMD EPYC).", "r²SCAN+rVV10 first steps from several poses in the DFT code, 3 runs (129 atoms): 879 to 2,585 s each on 8 vCPUs (Intel Xeon).", "r²SCAN+rVV10 relaxation, 2 runs (129 atoms): 358 to 437 s each on 8 vCPUs (AMD EPYC).", "r²SCAN+rVV10 forces at displaced structures, for vibrations, in the DFT code (129 atoms): 1,732 s on 8 vCPUs (AMD EPYC).", "r²SCAN+rVV10 single point, 2 runs (129 atoms): 439 to 1,697 s each on 16 vCPUs (Intel Xeon).", "rev-vdW-DF2 and RPBE single points (129 atoms): 232 s on 8 vCPUs (Intel Xeon).", "run in the DFT code that needed more memory, 2 runs: 2,173 to 2,711 s each on 8 vCPUs (Intel Xeon).", "HSE06 single point (129 atoms): 1,380 s on 16 vCPUs (Intel Xeon).", "ωB97M-V single point (129 atoms): 6,066 s on 16 vCPUs (Intel Xeon)."]}